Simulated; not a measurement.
{"formula": "C10H8O2", "space_group": "P2_1", "property": "effective masses", "method": {"name": "r²SCAN+rVV10 without spin–orbit coupling or phonons, as the bare bands' conductivity masses, averaged over each edge's carriers at 300 K", "program": "The DFT code and BoltzTraP2 26.3.1"}, "notes": ["A carrier's mass is the harmonic mean over directions.", "The distance to the next band is the least at one k-point, among the states within 0.1 eV of the edge.", "Coordinates of k are in the reciprocal axes of the conventional cell.", "The remaining notes are on the crystal's structure and ground state.", "In a crystal of molecules, the gap in r²SCAN+rVV10 was typically 35 to 45% narrower than by G₀W₀ in our tests."], "structure": {"cell": {"a": 3.886, "b": 15.958, "c": 5.838, "beta": 95.28}, "sites": [["C", "2a", 0.0086, 0, 0.3774], ["C", "2a", 0.0285, 0.1478, 0.497], ["C", "2a", 0.0734, 0.4173, 0.5845], ["C", "2a", 0.0723, 0.5616, 0.4661], ["C", "2a", 0.2348, 0.3951, 0.3886], ["C", "2a", 0.2398, 0.5402, 0.2697], ["C", "2a", 0.2518, 0.6863, 0.167], ["C", "2a", 0.3164, 0.4555, 0.2327], ["C", "2a", 0.3295, 0.6062, 0.1205], ["C", "2a", 0.3396, 0.761, 0.0346], ["H", "2a", 0.0067, 0.3691, 0.7027], ["H", "2a", 0.1385, 0.0185, 0.2289], ["H", "2a", 0.1056, 0.7937, 0.9653], ["H", "2a", 0.4931, 0.8045, 0.1472], ["H", "2a", 0.2961, 0.3297, 0.362], ["H", "2a", 0.5153, 0.2422, 1.1074], ["H", "2a", 0.4469, 0.4386, 0.0828], ["H", "2a", 0.4652, 0.5936, 0.9702], ["O", "2a", 0.0774, 0.7068, 0.3522], ["O", "2a", 0.2003, 0.1726, 0.3474]], "relaxed_in": "r²SCAN+rVV10", "starting_structure": "a measured one from the Crystallography Open Database"}, "values": {"electron_mass_mₑ": 4.8, "electron_masses_by_direction_mₑ": {"along b": 3.1, "at 5° from a": 4.6, "at 5° from the normal to the ab plane": 10}, "electron_density_of_states_mass_mₑ": 4.7, "effective_density_of_conduction_states_at_300_K_per_cm3": 2.6e+20, "conduction_bottom_at": "zone-boundary point k = (0, 0, 0.5)", "distance_to_the_next_conduction_band_eV": 0.0, "hole_mass_mₑ": 3.8, "hole_masses_by_direction_mₑ": {"along b": 2.0, "at 17° from c": 4.5, "at 17° from the normal to the bc plane": 12}, "hole_density_of_states_mass_mₑ": 4.4, "effective_density_of_valence_states_at_300_K_per_cm3": 2.3e+20, "valence_top_at": "zone-boundary point k = (0.5, 0, 0)", "distance_to_the_next_valence_band_eV": 0.0}, "ground_state": {"method": "r²SCAN+rVV10", "program": "dft", "energy_above_hull_meV_per_atom": 183, "magnetic_order": "none"}, "notes_on_the_results": {"notes": ["The remaining notes are on the crystal's structure and ground state.", "Its volume ends 7% smaller than in the measured structure from which it began. The calculation leaves out thermal and zero-point expansion."], "on_the_method": {"known_error": "We have no test on crystals of molecules or on bands as narrow as its electrons' and holes', whose masses depend strongly on the functional, and whose real carriers often hop as small polarons."}}, "run_times": {"this_property": ["r²SCAN+rVV10 single point with band energies, 7 runs (40 atoms, 24 k-points): from 9 s (bands at 2 k-points) to 1.7 min (bands at 320 k-points) on 16 vCPUs (Intel Xeon), summing to 4.9 min.", "BoltzTraP2, band interpolation and Boltzmann transport (40 atoms, 5 bands, 569 irreducible k-points): 20 s on 4 vCPUs (AMD EPYC).", "Together these used 80 vCPU-minutes."]}}